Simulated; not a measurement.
{"formula": "C12H16CoN2O6", "space_group": "C2/c", "property": "orbital make-up of the electronic states", "method": {"name": "r²SCAN+rVV10, with Löwdin's projections of the states", "program": "our DFT code", "known_error": "In our tests on 61 crystals, our DFT code and VASP agreed within 0.05 eV on a centre and 1 point on a share nine times in ten, but another choice of orbitals often changes a share by 10 to 60% of itself, and typically moves a centre by 0.1 eV, or by 0.3 for an early metal's d and 0.7 for a metal's p."}, "notes": ["Our DFT code projects the states on free atoms' orbitals, made orthogonal by Löwdin's method, and our own script averages over energy, so counts and shares are approximate.", "A shell's centre is the mean energy of the middle 80% of its filled states, over all its element's atoms, and its marks are the means around their 10% and 90% points. Its count includes its share of the bonds, so a formally empty shell has one too.", "Energies are from the valence-band top, and states are counted down to −12 eV. A shell may have gaps between its marks, so its centre is a mean and needn't be a level. Weight in a distant band can pull a mark far out, and the centre too.", "The shares of the highest filled and the lowest empty state are means over any states that are degenerate with them. Those within 0.3 eV can differ, since a flatter band nearby can outweigh that state.", "The rest of the states lies in shells that aren't named, such as most elements' outer s, or in no orbital, as between the atoms. Most metals' empty p shells aren't projected on, so their neighbours' counts and shares take in part of that weight.", "The remaining notes are on the crystal's structure and ground state.", "Without a U, the gap in r²SCAN+rVV10 of a compound with moments on an open d shell can be several times too narrow.", "r²SCAN+rVV10 can choose the wrong magnetic order, or give one to a crystal that really has none."], "caution": "Some of these results are doubtful; see the notes after them.", "values": {"filled_shells": {"N 2p": {"electrons_per_atom": 3.2, "centre_eV": -5.04, "lower_mark_eV": -8.3, "upper_mark_eV": -2.6}, "H 1s": {"electrons_per_atom": 0.6, "centre_eV": -7.14, "lower_mark_eV": -10.2, "upper_mark_eV": -3.5}, "Co 3d": {"electrons_per_atom": 7.2, "centre_eV": -1.78, "lower_mark_eV": -5.0, "upper_mark_eV": -0.1}, "C 2p": {"electrons_per_atom": 2.5, "centre_eV": -5.99, "lower_mark_eV": -9.6, "upper_mark_eV": -2.6}, "O 2p": {"electrons_per_atom": 4.8, "centre_eV": -4.92, "lower_mark_eV": -8.8, "upper_mark_eV": -2.3}}, "shares_within_0.3_eV_of_the_valence_band_top_percent": {"Co 3d": 86, "O 2p": 6, "C 2p": 4, "N 2p": 2, "H 1s": 1, "the rest": 2}, "shares_within_0.3_eV_of_the_conduction_band_bottom_percent": {"Co 3d": 91, "C 2p": 4, "O 2p": 3, "the rest": 1}, "shares_of_the_highest_filled_state_percent": {"Co 3d": 87, "C 2p": 6, "O 2p": 6, "the rest": 1}, "shares_of_the_lowest_empty_state_percent": {"Co 3d": 89, "C 2p": 6, "O 2p": 3, "N 2p": 1, "the rest": 2}}, "structure": {"cell": {"a": 15.964, "b": 6.175, "c": 14.231, "beta": 107.87}, "sites": [["N", "8f", 0.1158, 0.1726, 0.9418], ["H", "8f", 0.0192, 0.2432, 0.1541], ["H", "8f", 0.0803, 0.4248, 0.6242], ["H", "8f", 0.081, 0.4901, 0.9519], ["H", "8f", 0.1308, 0.0498, 0.682], ["H", "8f", 0.1393, 0.1524, 0.431], ["H", "8f", 0.1734, 0.404, 0.7892], ["H", "8f", 0.2078, 0.3522, 0.1667], ["H", "8f", 0.2509, 0.4394, 0.6404], ["Co", "4c", 0.25, 0.25, 0], ["C", "8f", 0.0004, 0.079, 0.3692], ["C", "8f", 0.0337, 0.2935, 0.6161], ["C", "8f", 0.0555, 0.3304, 0.9269], ["C", "8f", 0.0618, 0.0849, 0.6467], ["C", "8f", 0.0883, 0.0295, 0.4146], ["C", "8f", 0.2024, 0.4475, 0.3299], ["O", "8f", 0.1995, 0.2771, 0.2803], ["O", "8f", 0.2201, 0.4267, 0.111], ["O", "8f", 0.2359, 0.4609, 0.4217]], "relaxed_in": "r²SCAN+rVV10", "starting_structure": "a measured one from the Crystallography Open Database"}, "ground_state": {"method": "r²SCAN+rVV10", "program": "our DFT code", "energy_above_hull_meV_per_atom": 160, "magnetic_order": "antiferromagnetic", "kind_of_order_is_decided_in_this_method": false}, "notes_on_the_results": {"notes": ["What a shell has below the lowest energy that is counted, as in the 2s bands of N, O and F, is left out, so its count can be short. That limit may run through a band here, so the marks and centres of H 1s may depend on it.", "The remaining notes are on the crystal's structure and ground state.", "Its volume ends 7% smaller than in the measured structure from which it began. The calculation leaves out thermal and zero-point expansion.", "The magnetic order is undecided, since the lowest states are too close to rank with confidence."]}, "run_times": {"this_property": ["Our DFT code, r²SCAN+rVV10 single point with density of states (74 atoms, 75 k-points, 400-point k-mesh for the density of states, spin-polarised): 10 min on 16 vCPUs (AMD EPYC)."]}}